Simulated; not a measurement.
{"formula": "Y3Co8Zn", "space_group": "R3m", "property": "magnetic moments under pressure", "method": {"name": "r²SCAN, from cells of slightly less and more volume with the shape and atoms relaxed, at 0 K", "program": "dft", "known_error": "In our tests of r²SCAN on three strongly magnetic metals, the net moment's fall with pressure was within 12% of the measured one in two of them, but three times too small in YFe₂, and in 29 crystals whose d ln m/d ln V was 1 or more, another meta-GGA found no magnetic order in half, and typically differed by a factor of two in the rest."}, "notes": ["The remaining notes are on the crystal's structure and ground state.", "r²SCAN puts the magnetic metals Cr, Fe and Co too low in energy beside many of their compounds, so one that has been made can seem unstable, most of all where that element is among its competing phases.", "r²SCAN can give a metal moments that are too large, or that the real one lacks, and can choose the wrong order."], "caution": "Some of these results are doubtful; see the notes after them.", "values": {"log_moment_slope_with_log_volume": 1.02, "hydrostatic_bulk_modulus_GPa": 117}, "structure": {"cell": {"a": 5.003, "c": 24.456}, "sites": [["Y", "3a", 0, 0, 0], ["Y", "3a", 0, 0, 0.1295], ["Y", "3a", 0, 0, 0.512], ["Co", "3a", 0, 0, 0.3137], ["Co", "3a", 0, 0, 0.8166], ["Co", "9b", 0.162, 0.838, 0.902], ["Co", "9b", 0.1671, 0.8329, 0.3975], ["Zn", "3a", 0, 0, 0.6333]], "relaxed_in": "r²SCAN", "starting_structure": "a calculated one from the Alexandria database"}, "ground_state": {"method": "r²SCAN", "program": "dft", "energy_above_hull_meV_per_atom": 85, "magnetic_order": "ferromagnetic"}, "notes_on_the_results": {"notes": ["With 2% less and more volume (steps of 0.02 in ln V), and the shape and atoms relaxed, in the same magnetic order, the pressure changes by +2.44 and −2.25 GPa, which is a bulk modulus of 117 GPa. Each 1% of volume changes a by 0.31% and c by 0.39%.", "The integral of the spin density's size, which is 1.36 μB per atom, changes by −2.11% when squeezed and by +1.97% when stretched, so d ln m/d ln V is 1.02. The net moment changes by −0.217 and +0.194 μB per formula unit.", "Its elastic constants didn't settle whether the structure is mechanically stable, and these results are for it with its symmetry kept."]}, "run_times": {"this_property": ["r²SCAN relaxation in a fixed cell, 7 runs (12 atoms, 500 k-points, spin-polarised): from 27 s (3 steps) to 4.0 min (4 steps) on 16 vCPUs, summing to 11 min."]}}